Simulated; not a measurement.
{"film": "amorphous In–Ga–Zn oxide (In:Ga:Zn = 2:3:1)", "defect": "a proton", "series": "Protons in whole cells of amorphous In–Ga–Zn oxides, from film to film", "method": "Plane-wave PAW DFT in our DFT code, at the one k-point (¼, ¼, ¼) and at the film's own fixed lattice. r²SCAN found the structures, with the middle of a smooth cutoff at 330 eV in the searches and then at 540 eV. HSE06, DD-PBE0 and HISS are single points at those structures, at 510 eV. DD-PBE0 has 1/ε∞ = 0.282 of exact exchange, by the film's calculated ε∞, and HISS is a double range-separated hybrid. An even number of electrons was relaxed without spin, and then tested for a lower magnetic state in r²SCAN, but not in the hybrids. \"HSE06, relaxed\" has each structure converged again in HSE06. The search alone was at the k-point (½, ½, ½). A site is named by the metals about its O in the perfect film. The proton was relaxed from three starts on every O, and from more on the lower ones, with no anneal of the film. The hydride was relaxed in holes throughout the cell, and again about the lowest. A minimum or a hop wasn't kept if its atoms that move over 0.5 Å are 20 or more, and form a chain across the cell, and so join their own images. A glass can relax for good when it's disturbed. So at low or limiting minima the defect was undone and the film relaxed, and any gain of over 0.05 eV was added back there, and at each minimum that is nearer to that film than to the first. That test can miss a gain, so a low site may still owe some of its depth to one. It can also find a gain that a form hadn't taken, which puts that form too high. H⁻ was also searched at a few single sites of the same cell, at (¼, ¼, ¼) and with its hops. The lowest of those forms count too where, after tests for a chain and for a gain, they lie clearly under the others in r²SCAN or in a hybrid's single point. At −1, H was also searched throughout the cell as a hydroxyl beside two electrons that metals trap, mostly by drawing two metals together as the O between them made way. That search was at (¼, ¼, ¼), and passed over any form whose undoing left the glass itself lower. Each such form has its own correction for images. It had no hops, so how fast it arises is unknown. Hops between those minima were then tried in rounds, the likeliest to carry the flow first, by nudged elastic bands or from guessed saddles, and each saddle was converged and relaxed down both sides. It gets the lesser of their gains, and lies no lower than either. A converged elastic band also joins its own ends, at its top, and a low one that failed to was run longer, with twice the images. A band can step over a narrow saddle or a gain, or pass through a minimum or a hop that spans the cell, and so may join its ends too low. The search paired only minima whose O lie within 3.5 Å in the perfect film, and tried at most two hops between two O. But the film can shift two O together, so a last stage also allowed pairs whose O lie further apart, and any hop that was guessed to be low. It tried those that were likely to lower the way across, in up to six rounds. The long-range barrier is the top of the lowest way that was found from a site to its own periodic image, over the cell's lowest site, without the zero-point energy. The diffusivity D is that of one defect in equilibrium on the whole periodic network, as the mean of three axes. The search aims at the lowest way in any direction, so D is often that of one channel, which repeats from cell to cell. Rates are from harmonic transition-state theory with quantum modes and no thermal expansion, times Skodje and Truhlar's tunnelling factor for a parabolic barrier. A prefactor is one saddle's rate divided by exp(−barrier/kT), so it includes the zero-point energy, which the barrier leaves out. Every method's rate has r²SCAN's prefactor, in which any other mode within 15 cm⁻¹ of zero counts as 15. The modes are the whole cell's, at the search's settings. A site's share of the time includes its vibrations' free energy, and a rate from the lowest site counts only for that site's share. Only the sites and saddles that matter most were converged at 540 eV, and have their own hybrids and modes. The rest keep the search's energies, moved as those moved on average, though a hybrid can reorder them by a few tenths of an eV. A linear fit of ours, of the hybrids' energies to interatomic distances, then picked any further minima of charge +1 that a hybrid might put under the lowest, and up to three of those were converged too. One was passed over if it lay in another relaxed film, or if its own or a neighbour's undoing showed a gain in r²SCAN, or by that fit one of over half its depth in a hybrid. No value is the fit's. It also picked saddles to converge, where their assumed heights made a hybrid's way across seem too low or too high. A step's free energy is never taken as lower than that of either end. Where unconverged minima more than halved D in that way, the weightiest were converged too. A missed hop would make D too low, and a missed deeper site too high. A real film also has rarer and deeper sites than one cell, and other defects that trap, so fewer defects should move more slowly there. A formation energy has the Fermi level at the same method's conduction edge, with the atoms at rest, counts O from ½O₂ and H from ½H₂, and has Kumagai and Oba's correction for a charge's images, as the mean over the cell's converged structures at that charge. The level is the Fermi level at which the lowest forms that were found at the two charges tie, wherever they lie in the cell. It's counted from that edge, so one in the gap is negative. D at the edge is for the Fermi level at the conduction edge, if the proton freely becomes the cell's lowest hydride or, where that was searched, its lowest hydroxyl beside two trapped electrons, which are assumed not to move. It counts H's own three modes in each. A hydride can in fact hop, which may raise it by several decades where the (+1/−1) level is in the gap, while a lower form at −1 would lower it. In, Ga and Zn count as bonded to O within 2.65, 2.35 and 2.5 Å, and to H within 2.45, 2.2 and 2.25. A bond to O is broken or made if it passes that by 0.15 Å on both sides.", "film's_making": "The film is modelled by 8 cubic, periodic and stoichiometric cells of 174 atoms, with no surface and no hydrogen of their own. A learned potential cooled each from a melt, at 10 K/ps from 1,900 to 700 K, at no pressure. r²SCAN relaxed the cells to zero pressure, though a cube keeps a shear stress of about 1 GPa, and aged them: it put a vacancy (neutral, and +2) or a proton at each O, or a hydride beside each metal atom, relaxed, undid that and relaxed again, and kept any form that was over 0.04 eV lower with no O–O or metal–metal bond. A wider search can still find lower ones. A sputtered or ALD film isn't made so, and its structure may differ.", "known_errors": "In six cells of different compositions, r²SCAN's search went on with more starts at every O and about 70% more hops, but within its limits on which minima it pairs. That moved the barrier by at most 0.04 eV (3%), and D at 300 °C by at most 0.4 of a decade. An anneal by a learned potential, of 32 ps at up to 900 K, then led to a deeper site in two, by 0.12 and 0.18 eV (9 and 15% of the barrier, and about a decade in D), or in all six, by up to 0.5, if changes that span the cell count. In 14 cells the lowest site and the two weightiest saddles were converged again in a cell eight times as large, in r²SCAN at the lower cutoff and with no new search. The heights of 27 saddles moved by 0.12 eV (root mean square; 9% of the mean barrier), and by up to 0.3, while 1 didn't converge. None of those cells was of lowered density. Some of a site's depth in a hybrid may be a gain of the film's that r²SCAN lacks. The remaining tests were of single hops in such films. At the full cutoff and with opposite finite differences, 12 hops' r²SCAN prefactors moved by 0.08 of a decade (root mean square; 20%), but the harmonic approximation itself wasn't tested. At the same structures, 31 r²SCAN barriers differed in VASP by 0.05 eV (root mean square; 6%). Against the RPA at the same structures, 36 barriers of defects with H were on average 12% lower in r²SCAN, and 7 to 8% in HSE06 and DD-PBE0, while HISS's scattered by 12%. For 24 of bare vacancies, the root mean square difference was 5% in HSE06 and DD-PBE0, 10% in r²SCAN and 14% in HISS.", "lab_check": "For H⁺ in crystalline In₂O₃, HSE06's diffusivity at 450 °C was 6 times the measured one, within our bar of 30 times, but its activation energy was 44% (0.21 eV) too high, which misses our bar of 25%. In amorphous InGaZnO₄, HSE06's diffusivity (a geometric mean of eight cells) was off from four measured ones by a factor of 12 (from the logarithms' root mean square), within the bar of 30, being about 12 times too low at 100 °C and 19 times too high at 400. Its activation energy was 54% (0.44 eV) over the slope through those four, which misses the bar of 25%, and the other methods' were 46 to 68% over. The search was widened after the first comparison, in which HSE06 had a factor of 14 and 61%. The four are from one study, by way of a later paper's figure, of films rich in H whose ratio we took to be 1:1:1, and don't lie on one line: deuterium's slope up to 200 °C is 0.89 eV, and H's from 300 °C is 1.29. In crystalline ZnO, where we set no bar as measured slopes disagree, HSE06's diffusivity at 300 °C was about 85 times two measured ones, which traps may lower. Models of films' anneals and transistors' drift that were built on like calculations have missed their tests against measurements.", "cell": {"name": "cell 1", "atoms": "In24 Ga36 Zn12 O102", "side_Å": 13.03, "film's_density_g/cm³": 5.81, "defects_per_cm³": "5e+20"}, "search": "456 relaxations and 370 tried hops (10 of them in the last stage) gave 301 minima and 305 saddles that were kept. Of those, 5 sites and 15 tops were converged at 540 eV and kept, which in r²SCAN at 300 °C have 95% of the defect's time and 83% of the resistance. The main ones are given.", "lowest_sites": [{"site": "O 113 (In2Ga)", "hydrogen": [{"nearest_O_Å": 0.984, "next_O_Å": 1.94, "between_those_O_Å": 2.92, "nearest_O's_metals": "Ga at 2.19 Å (5 O), In at 2.30 Å (5 O), In at 2.33 Å (5 O)", "Bader_charge_e": 0.6}], "film's_change": {"furthest_move": "In by 0.29 Å"}, "over_the_lowest_eV": {"r²SCAN": 0.0, "HSE06": 0.0, "DD-PBE0": 0.0, "HISS": 0.0, "HSE06, relaxed": 0.0}, "share_of_the_defect's_time_in_r²SCAN": {"100 °C": "95%", "400 °C": "65%"}}, {"site": "O 90 (In3)", "hydrogen": [{"nearest_O_Å": 0.974, "next_O_Å": 2.09, "between_those_O_Å": 2.99, "nearest_O's_metals": "In at 2.18 Å (6 O), In at 2.35 Å (6 O), In at 2.36 Å (6 O)", "Bader_charge_e": 0.59}], "film's_change": {"furthest_move": "O by 0.25 Å"}, "over_the_lowest_eV": {"r²SCAN": 0.14, "HSE06": 0.15, "DD-PBE0": 0.15, "HISS": 0.12, "HSE06, relaxed": 0.16}, "share_of_the_defect's_time_in_r²SCAN": {"100 °C": "2%", "400 °C": "9%"}}], "lowest_way_across_in_r²SCAN": {"steps": 13, "sites": "O 87 (In2Ga), O 159 (InGa3), O 111 (In3), O 146 (In2Ga), O 154 (InGaZn), O 140 (In2Ga2), O 87 (In2Ga)"}, "limiting_steps": [{"step": "the proton turns on its O", "top": "a saddle", "sites": ["InGaZn"], "H_moves_Å": 2.5, "film's_change": {"furthest_move": "O by 0.56 Å", "move_over_0.5_Å": "1 O"}, "hydrogen": [{"nearest_O_Å": 0.963, "next_O_Å": 2.58, "between_those_O_Å": 3.47, "nearest_O's_metals": "Ga at 1.89 Å (4 O), In at 2.16 Å (5 O)", "Bader_charge_e": 0.56}], "atoms_within_3.5_Å_of_the_moving_H_xyz": "H 0.00 0.00 0.00; O 0.49 0.51 0.65; Zn 0.81 -1.36 -1.58; Ga -0.28 0.35 2.36; O -1.12 -2.14 -0.90; In 2.49 1.20 0.19; O 2.35 -0.02 -1.64; O -0.02 -0.24 -2.88; O 1.34 -2.55 -0.25; O -2.86 0.19 0.53; O -0.86 -1.39 2.43; In -2.24 -1.82 0.93; Ga -2.36 2.06 0.52; O -1.46 1.72 2.37; O 1.73 2.69 -1.04", "imaginary_wavenumber_cm⁻¹": 310, "over_the_lowest_site_eV": {"r²SCAN": 1.29, "HSE06": 1.35, "DD-PBE0": 1.36, "HISS": 1.39, "HSE06, relaxed": 1.34}, "prefactor_from_r²SCAN's_lowest_site_THz": {"100 °C": 170.0, "200 °C": 160.0, "300 °C": 150.0, "400 °C": 150.0}, "share_of_the_network's_resistance_in_r²SCAN": {"100 °C": "50%", "400 °C": "18%"}}, {"step": "the proton moves to another O", "top": "a saddle", "sites": ["InGa3", "In2Ga"], "H_moves_Å": 1.53, "film's_change": {"furthest_move": "In by 0.66 Å", "move_over_0.5_Å": "1 In", "bonds_made": "1 In–O"}, "hydrogen": [{"nearest_O_Å": 1.163, "next_O_Å": 1.38, "between_those_O_Å": 2.53, "nearest_O's_metals": "Ga at 1.98 Å (4 O), In at 2.19 Å (5 O), In at 2.29 Å (5 O)", "Bader_charge_e": 0.62}], "atoms_within_3.5_Å_of_the_moving_H_xyz": "H 0.00 0.00 0.00; O -0.74 0.81 0.37; O 0.70 -1.09 -0.47; Ga -0.32 -1.19 -2.13; In -0.92 -0.14 2.44; O -1.93 -1.48 -1.19; Ga -0.24 2.71 0.14; In -2.46 0.67 -0.98; O 1.20 0.23 2.46; In 0.57 -2.85 0.66; O 1.20 -0.30 -2.80; O 0.54 2.66 -1.49; O -0.62 -2.15 2.14; O -1.34 0.42 -2.82; Ga 2.59 -0.90 -1.76; Zn 0.49 1.47 -3.11", "imaginary_wavenumber_cm⁻¹": 806, "over_the_lowest_site_eV": {"r²SCAN": 1.25, "HSE06": 1.3, "DD-PBE0": 1.34, "HISS": 1.44, "HSE06, relaxed": 1.3}, "prefactor_from_r²SCAN's_lowest_site_THz": {"100 °C": 740.0, "200 °C": 300.0, "300 °C": 170.0, "400 °C": 120.0}, "share_of_the_network's_resistance_in_r²SCAN": {"100 °C": "5%", "400 °C": "12%"}, "sets_the_barrier_in": ["HSE06", "DD-PBE0", "HSE06, relaxed"]}, {"step": "the proton moves to another O, with its O–H bond whole at the top", "top": "a saddle", "sites": ["In2Ga2", "In2Ga"], "H_moves_Å": 1.16, "film's_change": {"furthest_move": "Ga by 1.12 Å", "move_over_0.5_Å": "2 Ga and 2 O", "bonds_broken": "2 Ga–O", "bonds_made": "3 Ga–O"}, "hydrogen": [{"nearest_O_Å": 0.982, "next_O_Å": 1.97, "between_those_O_Å": 2.59, "nearest_O's_metals": "Ga at 1.86 Å (5 O), In at 2.11 Å (6 O)", "Bader_charge_e": 0.61}], "atoms_within_3.5_Å_of_the_moving_H_xyz": "H 0.00 0.00 0.00; O 0.32 0.92 -0.15; O 1.01 -1.50 -0.79; O -2.05 -0.39 0.49; Ga 1.87 0.39 -1.02; In -1.61 1.70 0.23; O 1.21 -0.98 2.06; O -1.15 0.09 -2.58; In -0.39 -1.92 -2.23; Ga 0.35 0.38 2.96; O -1.15 1.39 2.49; In 1.00 -2.81 0.86; O 3.31 0.31 0.17; Ga 2.99 -0.80 1.60; Ga -0.76 1.90 -2.84", "imaginary_wavenumber_cm⁻¹": 65, "over_the_lowest_site_eV": {"r²SCAN": 1.28, "HSE06": 1.28, "DD-PBE0": 1.28, "HISS": 1.31, "HSE06, relaxed": 1.27}, "prefactor_from_r²SCAN's_lowest_site_THz": {"100 °C": 24.0, "200 °C": 25.0, "300 °C": 26.0, "400 °C": 26.0}, "share_of_the_network's_resistance_in_r²SCAN": {"100 °C": "12%", "400 °C": "6%"}, "sets_the_barrier_in": ["r²SCAN", "HISS"]}], "long-range_barrier_eV": {"r²SCAN": 1.28, "HSE06": 1.3, "DD-PBE0": 1.34, "HISS": 1.31, "HSE06, relaxed": 1.3}, "its_range_across_methods": {"eV": 0.07, "percent_of_their_mean": 5}, "that_barrier_plus_the_lowest_site's_formation_energy_eV": {"r²SCAN": 0.25, "HSE06": 0.47, "DD-PBE0": 0.92, "HISS": 0.82, "HSE06, relaxed": 0.49}, "level_(+1/−1)_between_the_lowest_forms,_with_H⁻_alone_at_−1,_from_the_conduction_edge_eV": {"r²SCAN": 0.98, "HSE06": 0.88, "DD-PBE0": 0.45, "HISS": 0.47, "HSE06, relaxed": 0.84}, "that_level_with_the_lower_of_H⁻_and_a_hydroxyl_beside_two_trapped_electrons_eV": {"r²SCAN": 0.78, "HSE06": 0.59, "DD-PBE0": 0.18, "HISS": 0.29, "HSE06, relaxed": 0.54}, "methods_agree_on_that_one's_sign": true, "diffusivity": {"100 °C": {"log10_of_D_in_cm²/s": {"r²SCAN": -17.3, "HSE06": -17.7, "DD-PBE0": -17.9, "HISS": -18.3, "HSE06, relaxed": -17.7}, "range_in_decades": 1.1, "log10_of_D_at_the_edge": "the same", "proton's_over_deuteron's_in_r²SCAN": 1.7}, "200 °C": {"log10_of_D_in_cm²/s": {"r²SCAN": -13.7, "HSE06": -14.1, "DD-PBE0": -14.3, "HISS": -14.6, "HSE06, relaxed": -14.1}, "range_in_decades": 0.9, "log10_of_D_at_the_edge": "the same", "proton's_over_deuteron's_in_r²SCAN": 1.7}, "300 °C": {"log10_of_D_in_cm²/s": {"r²SCAN": -11.5, "HSE06": -11.8, "DD-PBE0": -11.9, "HISS": -12.2, "HSE06, relaxed": -11.8}, "range_in_decades": 0.8, "log10_of_D_at_the_edge": "the same", "proton's_over_deuteron's_in_r²SCAN": 1.7}, "400 °C": {"log10_of_D_in_cm²/s": {"r²SCAN": -9.9, "HSE06": -10.2, "DD-PBE0": -10.3, "HISS": -10.6, "HSE06, relaxed": -10.2}, "range_in_decades": 0.7, "log10_of_D_at_the_edge": "the same", "proton's_over_deuteron's_in_r²SCAN": 1.6}}, "Arrhenius_fit_of_D": {"activation_energy_eV": {"r²SCAN": 1.22, "HSE06": 1.25, "DD-PBE0": 1.27, "HISS": 1.29, "HSE06, relaxed": 1.25}, "log10_of_D0_in_cm²/s": {"r²SCAN": -0.8, "HSE06": -0.8, "DD-PBE0": -0.8, "HISS": -1.0, "HSE06, relaxed": -0.8}}, "notes": ["The defect was undone at 63 minima of charge +1, and the film gained under 0.05 eV at each."], "run_times": ["rough r²SCAN relaxations of a search, in our DFT code, 62 runs (174 atoms): 7 to 17 s each on one H200.", "rough r²SCAN searches for saddles, from guesses or nudged elastic bands, with their descents, in our DFT code, 120 runs (175 atoms): 32 to 188 s each on one H200.", "rough r²SCAN searches for saddles, from guesses or nudged elastic bands, with their descents, in our DFT code, 10 runs (175 atoms): 238 to 718 s each on 8 vCPUs (AMD EPYC, Intel Xeon).", "rough r²SCAN nudged elastic bands with twice the images, and their saddles and descents, in our DFT code (175 atoms): 776 s on 8 vCPUs (Intel Xeon).", "rough r²SCAN relaxations of a search, in our DFT code, 7 runs (174 atoms): 30 to 179 s each on 8 vCPUs (AMD EPYC, Intel Xeon).", "r²SCAN relaxation and single point, in our DFT code, 5 runs (175 atoms): 12 to 20 s each on one H200.", "single points in HSE06, DD-PBE0, HISS, with the search for lower states, in our DFT code, 17 runs (175 atoms): 39 to 62 s each on one H200.", "HSE06 relaxation and single point, in our DFT code, 5 runs (175 atoms): 24 to 30 s each on one H200.", "the whole cell's rough r²SCAN force constants, by finite differences, in our DFT code, 17 runs (175 atoms): 137 to 209 s each on one H200.", "r²SCAN saddle search and single point, in our DFT code, 12 runs (175 atoms): 14 to 22 s each on one H200.", "HSE06 saddle search and single point, in our DFT code, 12 runs (175 atoms): 27 to 58 s each on one H200.", "the molecule H₂ in each method, in our DFT code (2 atoms): 59 s on one H200.", "r²SCAN saddle search and single point, in our DFT code, 3 runs (175 atoms): 242 to 392 s each on 8 vCPUs (AMD EPYC, Intel Xeon).", "single points in HSE06, DD-PBE0, HISS, with the search for lower states, in our DFT code, 3 runs (175 atoms): 40 to 49 s each on one H100.", "HSE06 saddle search and single point, in our DFT code, 3 runs (175 atoms): 32 to 41 s each on one H100.", "the whole cell's rough r²SCAN force constants, by finite differences, in our DFT code, 3 runs (175 atoms): 133 to 174 s each on one H100."]}